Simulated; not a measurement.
{"formula": "Pd8AgAl2", "space_group": "Immm", "property": "orbital make-up of the electronic states", "method": {"name": "r²SCAN, with Löwdin's projections of the states", "program": "our DFT code", "known_error": "In our tests on 61 crystals, our DFT code and VASP agreed within 0.05 eV on a centre and 1 point on a share nine times in ten, but another choice of orbitals often changes a share by 10 to 60% of itself, and typically moves a centre by 0.1 eV, or by 0.3 for an early metal's d and 0.7 for a metal's p."}, "notes": ["Our DFT code projects the states on free atoms' orbitals, made orthogonal by Löwdin's method, and our own script averages over energy, so counts and shares are approximate.", "A shell's centre is the mean energy of the middle 80% of its filled states, over all its element's atoms, and its marks are the means around their 10% and 90% points. Its count includes its share of the bonds, so a formally empty shell has one too.", "Energies are from the Fermi level, and states are counted down to −12 eV, or −17 for Al 3p. A shell may have gaps between its marks, so its centre is a mean and needn't be a level. Weight in a distant band can pull a mark far out, and the centre too.", "Densities of states are of both spins, and are converged to about 5%, except beside narrow peaks and in dips. Those at the Fermi level are averaged over about 0.1 eV, so beside a steep edge they take in its tail.", "The rest of the states lies in shells that aren't named, such as most elements' outer s, or in no orbital, as between the atoms. Most metals' empty p shells aren't projected on, so their neighbours' counts and shares take in part of that weight."], "structure": {"cell": {"a": 4.044, "b": 6.896, "c": 11.985}, "sites": [["Pd", "4g", 0, 0.3071, 0], ["Pd", "4i", 0, 0, 0.152], ["Pd", "8l", 0, 0.2164, 0.3394], ["Ag", "2b", 0, 0.5, 0.5], ["Al", "4j", 0.5, 0, 0.3043]], "relaxed_in": "r²SCAN", "starting_structure": "a calculated one from the Alexandria database"}, "values": {"filled_shells": {"Pd 4d": {"electrons_per_atom": 9.4, "centre_eV": -2.56, "lower_mark_eV": -4.7, "upper_mark_eV": -0.8}, "Ag 4d": {"electrons_per_atom": 9.8, "centre_eV": -4.45, "lower_mark_eV": -5.4, "upper_mark_eV": -2.0}, "Al 3p": {"electrons_per_atom": 1.9, "centre_eV": -3.75, "lower_mark_eV": -5.6, "upper_mark_eV": -1.0}}, "states_at_the_fermi_level_per_eV_per_atom": 0.42, "mean_states_per_eV_per_atom_in_ranges_from_the_fermi_level": {"−1.5 to 0 eV": 1.34, "−0.3 to 0 eV": 0.63, "0 to 0.3 eV": 0.34, "0 to 1.5 eV": 0.28}, "shares_at_the_fermi_level_percent": {"Pd 4d": 63, "Al 3p": 14, "Ag 4d": 2, "the rest": 21}, "states_at_the_fermi_level_per_eV_per_atom_of_its_element": {"Pd 4d": 0.36, "Ag 4d": 0.11, "Al 3p": 0.31}}, "ground_state": {"method": "r²SCAN", "program": "our DFT code", "energy_above_hull_meV_per_atom": 47, "magnetic_order": "none"}, "notes_on_the_results": {"notes": ["Within 1.5 eV of the Fermi level the density of states, per eV and atom and averaged over about 0.1 eV, is highest (1.95) at −1.25 eV. Within 1.5 eV of the Fermi level it is lowest (0.25) at +0.95 eV."]}, "run_times": {"this_property": ["Our DFT code, r²SCAN single point with density of states (11 atoms, 9×9×9 k-mesh, 17×17×17 k-mesh for the density of states): 2.1 min on 16 vCPUs (Intel Xeon)."]}}